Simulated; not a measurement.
{"formula": "CoPd2", "space_group": "I4/mmm", "property": "electric field gradients and quadrupole couplings", "method": {"name": "r²SCAN", "program": "our DFT code", "known_error": "In our tests on 74 crystals, none a known magnet or with a U, 83 quadrupole couplings lay typically 10% from the measured ones, but small ones can be far off, and in four salts with nearly degenerate d orbitals Fe's Mössbauer splittings were mostly 1.6 to 3 times too large."}, "notes": ["The gradients are for atoms at rest. Vzz is the tensor's principal value of largest size. A coupling is the size of eQVzz/h, for the isotope's tabulated quadrupole moment Q (Stone, IAEA, INDC(NDS)-0833, 2021).", "The gradient at Pd is what is left of large parts that cancel. In our repeats of gradients over 0.3 × 10²¹ V/m² that passed our other checks, our DFT code's and VASP's sizes differed by over a quarter at 3 of 36 sites of Pd and 12 of 55 of Pt.", "The gradients are those of the magnetic state, whose order, uneven filling of the orbitals or slight distortion can give a site a gradient or an asymmetry that the structure's symmetry forbids. Where it makes a site's atoms differ, the largest is given. An NQR line leaves out the hyperfine field of that order, which would split it.", "The remaining notes are on the crystal's structure and ground state.", "r²SCAN can give a metal moments that are too large, or that the real one lacks, and can choose the wrong order."], "caution": "Some of these results are doubtful; see the notes after them.", "structure": {"cell": {"a": 2.705, "c": 11.303}, "sites": [["Co", "2a", 0, 0, 0], ["Pd", "4e", 0, 0, 0.3421]], "relaxed_in": "r²SCAN", "starting_structure": "a calculated one from the Alexandria database"}, "values": {"sites": {"Co": {"Vzz_1e21_V_per_m2": -5.16, "asymmetry": 0.0, "Vzz_axis": "along c", "isotope": "59Co", "quadrupole_coupling_size_MHz": 52.4, "highest_NQR_line_MHz": 11.2}, "Pd": {"Vzz_1e21_V_per_m2": 2.8, "asymmetry": 0.0, "isotope": "105Pd", "quadrupole_coupling_size_MHz": 44.6, "highest_NQR_line_MHz": 13.4}}}, "ground_state": {"method": "r²SCAN", "program": "our DFT code", "energy_above_hull_meV_per_atom": 0, "magnetic_order": "ferromagnetic"}, "notes_on_the_results": {"notes": ["By Löwdin's projections, Co's d orbitals hold 7.58 electrons, and dxy + dx²−y² − (dxz + dyz)/2 − dz² is −0.13, with z along the axis of Vzz. These counts move charge from anions to cations, so they compare only between sites with like neighbours, and to about 0.03 electron. A positive imbalance makes Vzz more positive, but uneven p orbitals, which aren't counted, often outweigh it.", "At Pd, a coarser mesh of k-points may change the gradient by up to a quarter, or by 0.04 × 10²¹ V/m² where it is small."]}, "run_times": {"this_property": ["Our DFT code, r²SCAN single point with electric field gradients (3 atoms, 24,696 k-points, spin-polarised): 59 s on 16 vCPUs (AMD EPYC).", "Our DFT code, r²SCAN single point with electric field gradients (3 atoms, 9,000 k-points, spin-polarised): 1.7 min on 4 vCPUs (AMD EPYC).", "Our DFT code, r²SCAN single point (3 atoms, 5,400 k-points, spin-polarised): 46 s on 4 vCPUs (AMD EPYC).", "Together these used 25 vCPU-minutes."]}}